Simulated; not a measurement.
{"step": "Si–H → bare Si + H on a nearby anion", "site": "a dangling bond on Si, backed by three N", "place": "6.8 Å into the amorphous Si₃N₄ from interface 1, Si₃N₄ under SiO₂", "stack": "SiO₂ on Si₃N₄", "series": ["the step X–H → bare X + H on a nearby anion (X is the site's own atom), at the dangling bonds in a stack of SiO₂ on Si₃N₄"], "model": "The clean cell has 264 atoms and is 11.3 × 11.3 Å in the plane. It repeats 14 Å of amorphous Si₃N₄ and 12 Å of amorphous SiO₂, with no vacuum. The two glasses are one small, fully bonded network, of about 2.8 g/cm³ in the nitride and 2.3 in the oxide. 7% of the nitride's atoms are H, which its band edges and permittivity leave out. The cell is one of 48 networks that were annealed by switching bonds under a model of springs, with 11 H atoms on chosen sorts of site. The learned potential PET-MAD relaxed the lowest, and r²SCAN chose among eight for a low energy, a clean gap and a usual density. The cell was aged until 47 anneals and pushes with PET-MAD proposed nothing that r²SCAN put 0.01 eV lower. r²SCAN then relaxed its atoms and its period. A real interface has many local structures, and this is only one.", "method": "Plane-wave PAW DFT in our DFT code, with waves that fade out about a cutoff of 510 eV and end at 561, the one k-point (¼, ¼, ¼) and 0.01 eV of Gaussian smearing. A model of springs sketched routes for this step, with its possible partners and the sides from which they meet. A learned potential followed those, and proposed 4 routes. The meta-GGA r²SCAN took a single point at each one's top, and relaxed the ends of each, with all atoms free in a fixed lattice. It ran a climbing-image nudged elastic band of five inner images on 1 of them. The screened hybrid HSE06 then relaxed that route's ends and band again. The values in the double range-separated hybrid HISS are single points on HSE06's structures. The values in the GGA RPBE are single points on r²SCAN's structures. The periodic images of each stage's fitted dipole are removed by this study's own model of layered dielectrics. Every functional's start, top and end were solved with a search for lower electronic states. This is one step at one site of one model, and another mechanism can be lower. The energies have no vibrations, tunnelling or temperature.", "known_errors": "Against 10 measured activation energies of H₂'s reaction with dangling bonds and of the H's loss, with zero-point terms, HSE06 was 0.35 eV off on average (16% of their size). That missed our marks, but beat predicting no change between like cases. The others' mean misses were: HISS 0.36 eV (17%), r²SCAN 0.39 eV (18%). At the Si and Ge of a channel, its barriers counted from H₂ in the gas were on average 0.33 eV too low (21%), and its energies to free an H atom 0.48 eV too high (18%). Some of the measured barriers count from H₂ dissolved in the oxide, which could move that first error by 0.1 eV (6%) either way. Those are all in Si, SiGe, SiC or SiO₂, and no other material's, passivant's or step's energy was checked. In 162 cases drawn at random, a wider search from another seed found a top over 0.1 eV lower in r²SCAN for 11, by up to 1.05 eV (65% of its barrier). In 124 cases, VASP's r²SCAN barrier on the same structures differed by 0.01 eV on average (0.9%).", "conventions": "The reaction energy is the end's less the start's. Each is this route's own local minimum, with the reactants or the products side by side, and their lowest form can lie well under it. Atoms keep their numbers in the clean stack, but for added ones and the site's own H, which follow those, and z runs across the layers. Each near atom is given in one periodic image, so a bond may cross the cell's edge. An IAO charge is an atom's charge in our DFT code's intrinsic atomic orbitals.", "bonds_in_HSE06": {"broken": ["N31–Si174", "Si90–H265"], "formed": ["N31–H265"]}, "barrier_eV": {"HSE06": 2.58, "HISS": 2.83, "r²SCAN": 2.63, "RPBE": 2.37}, "reverse_barrier_eV": {"HSE06": 0.68, "HISS": 0.79, "r²SCAN": 0.64, "RPBE": 0.55}, "reaction_energy_eV": {"HSE06": 1.9, "HISS": 2.04, "r²SCAN": 1.99, "RPBE": 1.82}, "agreement_of_the_functionals": {"spread_of_the_barrier": "0.46 eV, or 18% of HSE06's barrier", "all_give_the_reaction_energy_one_sign": true}, "paths": {"HSE06": {"distance_along_it_angstrom": [0.0, 0.48, 1.05, 1.61, 2.25, 2.77, 3.44], "uncorrected_energy_eV": [0.0, 0.29, 1.68, 2.58, 2.23, 1.98, 1.9], "lengths_angstrom": {"N31–Si174": [1.81, 1.82, 1.91, 2.06, 2.28, 2.52, 2.69], "N31–H265": [2.45, 2.12, 1.57, 1.08, 1.02, 1.01, 1.01], "Si90–H265": [1.46, 1.46, 1.57, 1.97, 2.29, 2.48, 2.59]}}, "r²SCAN": {"distance_along_it_angstrom": [0.0, 0.55, 1.1, 1.66, 2.22, 2.86, 3.39], "uncorrected_energy_eV": [0.0, 0.37, 1.8, 2.63, 2.3, 2.03, 1.99], "lengths_angstrom": {"N31–Si174": [1.81, 1.82, 1.94, 2.1, 2.31, 2.59, 2.71], "N31–H265": [2.46, 2.08, 1.55, 1.07, 1.02, 1.02, 1.02], "Si90–H265": [1.46, 1.46, 1.59, 2.0, 2.3, 2.52, 2.6]}}}, "hydrogen's_vibrations_in_r²SCAN": {"moving_atoms_with_all_others_held": ["H265"], "harmonic_modes_per_cm": {"start": [809, 1001, 2293], "top": [649, 1200, 2374], "end": [662, 1134, 3356]}, "note": "The top's unstable mode needs atoms that are held here, so it isn't among these, and the top's zero-point term keeps a mode too many.", "zero_point_energy_to_add_eV": {"barrier": {"H": 0.007, "D": 0.005}, "reverse_barrier": {"H": -0.058, "D": -0.041}, "reaction_energy": {"H": 0.065, "D": 0.046}}}, "rates": {"about": "Estimates as (kT/h) exp(−barrier/kT), with any zero-point term above, and with no entropy or tunnelling. They are for atoms that already lie as at that end, so the supply of a reactant isn't in them. A barrier under 0.15 eV has none, nor has a path with no top between its ends, or an end that is held or that lies over a dip. The isotope ratio is from the harmonic partition functions of the modes above. An error of 0.1 eV is a factor of 18 at 125 °C, and of 6 at 400 °C.", "forward at 125 °C": {"log10_per_second": {"HSE06": -19.8, "HISS": -23.0, "r²SCAN": -20.5, "RPBE": -17.2}, "spread_in_decades": 5.8, "rate_over_that_with_D_for_every_moving_H": 0.9}, "forward at 400 °C": {"log10_per_second": {"HSE06": -6.2, "HISS": -8.1, "r²SCAN": -6.6, "RPBE": -4.6}, "spread_in_decades": 3.5, "rate_over_that_with_D_for_every_moving_H": 1.0}, "reverse at 125 °C": {"log10_per_second": {"HSE06": 5.0, "HISS": 3.7, "r²SCAN": 5.6, "RPBE": 6.7}, "spread_in_decades": 3.0, "rate_over_that_with_D_for_every_moving_H": 1.6}, "reverse at 400 °C": {"log10_per_second": {"HSE06": 8.5, "HISS": 7.7, "r²SCAN": 8.8, "RPBE": 9.5}, "spread_in_decades": 1.8, "rate_over_that_with_D_for_every_moving_H": 1.3}}, "electrons_in_HSE06": {"gap of amorphous Si₃N₄, eV": 4.44, "start": {"iao_charges": {"H265": -0.15, "Si90": 1.25, "N31": -1.09}}, "top": {"iao_charges": {"H265": 0.27, "Si90": 0.68, "N31": -0.94}, "localised orbitals over the valence edge of amorphous Si₃N₄": [{"eV": 1.7, "spin": "both", "filling": 1.0, "largest_shares": {"Si90": 0.35, "H265": 0.16, "N52": 0.09, "N7": 0.06}}]}, "end": {"iao_charges": {"H265": 0.31, "Si90": 1.04, "N31": -1.02}, "localised orbitals over the valence edge of amorphous Si₃N₄": [{"eV": 0.82, "spin": "both", "filling": 1.0, "largest_shares": {"Si90": 0.23, "Si174": 0.19, "N7": 0.12, "N31": 0.09}}]}}, "ends_in_HSE06": {"start": [{"atom": "H265", "bonds_angstrom": {"Si90": 1.46}}, {"atom": "Si90", "bonds_angstrom": {"H265": 1.46, "N16": 1.724, "N52": 1.729, "N7": 1.751}, "bond_angles_degrees": [105.7, 107.3, 107.5, 108.8, 110.5, 116.9]}, {"atom": "N31", "bonds_angstrom": {"Si185": 1.747, "Si150": 1.791, "Si174": 1.808}, "bond_angles_degrees": [107.1, 112.6, 129.3]}], "end": [{"atom": "H265", "bonds_angstrom": {"N31": 1.014}}, {"atom": "Si90", "bonds_angstrom": {"N16": 1.719, "N52": 1.762, "N7": 1.786}, "bond_angles_degrees": [106.8, 109.4, 125.5]}, {"atom": "N31", "bonds_angstrom": {"H265": 1.014, "Si185": 1.705, "Si150": 1.72}, "bond_angles_degrees": [108.2, 114.6, 125.0]}]}, "near_atoms_in_HSE06_angstrom": {"start": {"H265": [-0.67, -1.18, -0.51], "N31": [0.58, 0.33, 0.98], "Si90": [-1.94, -0.71, 0.03], "Si185": [1.76, -0.95, 0.81], "N52": [-2.04, 0.99, -0.26], "Si174": [-0.56, -0.17, 2.29], "Si150": [1.25, 1.95, 0.61], "Si96": [-1.54, 2.0, 1.15], "H75": [1.2, 1.92, -1.74], "N7": [-2.0, -1.0, 1.76], "N60": [2.7, -1.16, -0.67], "N74": [1.85, 2.17, -0.98], "N21": [-0.15, 3.0, 0.71], "N70": [1.47, -2.68, 0.79], "N49": [-1.12, 1.31, 2.77], "Si186": [-2.69, 1.32, -1.83], "N35": [2.66, -0.68, 2.24], "N25": [0.25, -1.19, 3.35], "N16": [-3.15, -1.7, -0.7], "N65": [-1.16, -3.57, -0.39], "N55": [2.71, 2.17, 1.57], "Si134": [-2.86, -3.32, -0.14], "Si173": [-3.63, -0.87, 2.49], "N39": [-4.59, -0.34, 1.2]}, "top, those over 0.1 Å from the start": {"H265": [0.0, 0.0, 0.0], "N31": [0.62, 0.33, 0.82], "Si90": [-1.79, -0.82, 0.0], "Si174": [-0.68, -0.27, 2.3], "N7": [-2.1, -1.06, 1.82]}, "end, those over 0.1 Å from the start": {"H265": [0.15, 0.4, -0.38], "N31": [0.8, 0.48, 0.39], "Si90": [-2.05, -0.73, 0.38], "Si185": [1.78, -0.9, 0.64], "Si174": [-0.87, -0.53, 2.24], "Si150": [1.36, 2.11, 0.46], "H75": [1.34, 2.11, -1.85], "N7": [-2.4, -1.23, 2.06], "N60": [2.76, -1.22, -0.79], "N74": [1.94, 2.41, -1.08], "N49": [-1.17, 1.1, 2.68], "N35": [2.44, -0.52, 2.16], "N25": [0.15, -1.27, 3.36], "N16": [-3.06, -1.68, -0.64], "N55": [2.72, 2.27, 1.53], "Si173": [-3.92, -0.91, 2.65], "N39": [-4.7, -0.34, 1.27]}}, "other_routes_in_r²SCAN": ["Its end relaxed to the start's bonds, or most of the way."], "run_times": ["r²SCAN relaxation in our DFT code (264 atoms): 37 s on 16 vCPUs (AMD EPYC).", "r²SCAN single point with a search for lower states in our DFT code, 4 runs (264 atoms): 89 to 525 s each on 16 vCPUs (AMD EPYC, Intel Xeon).", "sketches of the reaction's routes from a model of springs: 5 s on 2 vCPUs (AMD EPYC).", "searches for saddles and their ends with a learned potential, and not DFT (264 atoms): 40 s on one shared H100.", "r²SCAN single point in our DFT code, 4 runs (264 atoms): 47 to 107 s each on 16 vCPUs (Intel Xeon, Intel Xeon 6975P-C).", "r²SCAN relaxation of a reaction's end in our DFT code, 8 runs (264 atoms): 50 to 201 s each on 16 vCPUs (AMD EPYC, AMD EPYC 9755, Intel Xeon).", "r²SCAN elastic band in our DFT code (264 atoms): 773 s on 16 vCPUs (AMD EPYC).", "HSE06 relaxation in our DFT code (264 atoms): 22 s on one H200.", "HSE06 single point with a search for lower states in our DFT code (264 atoms): 29 s on one H200.", "HSE06 relaxation of a reaction's end in our DFT code, 2 runs (264 atoms): 196 to 658 s each on 16 vCPUs (AMD EPYC, Intel Xeon).", "HSE06 elastic band in our DFT code (264 atoms): 1,393 s on 32 vCPUs (AMD EPYC).", "HSE06 single point with a search for lower states in our DFT code, 3 runs (264 atoms): 707 to 897 s each on 32 vCPUs (Intel Xeon).", "HISS single point with a search for lower states in our DFT code, 3 runs (264 atoms): 422 to 1,178 s each on 32 vCPUs (AMD EPYC, Intel Xeon).", "HISS single point with a search for lower states in our DFT code (264 atoms): 62 s on one H200.", "RPBE single point with a search for lower states in our DFT code, 4 runs (264 atoms): 52 to 283 s each on 16 vCPUs (AMD EPYC, Intel Xeon).", "r²SCAN displacements of hydrogen in our DFT code, 3 runs (264 atoms): 216 to 520 s each on 16 vCPUs (Intel Xeon)."]}